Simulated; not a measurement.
{"formula": "Ba2FeRuO6", "space_group": "Fm-3m", "property": "band gap and magnetic moments under pressure", "method": {"name": "r²SCAN+U (U = 2.5 eV on Fe), from cells of slightly less and more volume with the shape and atoms relaxed, at 0 K", "program": "dft", "known_error": "In our tests of r²SCAN on nine mostly stiff crystals without moments, the gap's dE/d ln V was on average 1.0 eV from the measured one and its dE/dP 7 meV per GPa, though a soft crystal's error per GPa can be many times that, and those tests say nothing of a magnet's slopes."}, "notes": ["The remaining notes are on the crystal's structure and ground state.", "r²SCAN+U can choose the wrong magnetic order, or give one to a crystal that really has none."], "caution": "Some of these results are doubtful; see the notes after them.", "structure": {"cell": {"a": 8.026}, "sites": [["Ba", "8c", 0.25, 0.25, 0.25], ["Fe", "4a", 0, 0, 0], ["Ru", "4b", 0.5, 0.5, 0.5], ["O", "24e", 0.2544, 0, 0]], "relaxed_in": "r²SCAN+U (U = 2.5 eV on Fe)", "starting_structure": "a calculated one from the Alexandria database"}, "values": {"gap_slope_with_pressure_meV_per_GPa": -5.5, "gap_slope_with_log_volume_eV": 0.89, "least_direct_gap_slope_with_log_volume_eV": 0.89, "log_moment_slope_with_log_volume": 0.02, "hydrostatic_bulk_modulus_GPa": 162}, "ground_state": {"method": "r²SCAN+U", "program": "dft", "energy_above_hull_meV_per_atom": 0, "band_gap_eV": 1.1, "magnetic_order": "antiferromagnetic"}, "notes_on_the_results": {"notes": ["With 2% less and more volume (steps of 0.02 in ln V), and the shape and atoms relaxed, in the same magnetic order, the pressure changes by +3.41 and −3.05 GPa, which is a bulk modulus of 162 GPa.", "The r²SCAN+U gap changes by −16 meV when squeezed and by +19 meV when stretched, so dE/d ln V is 0.89 eV and dE/dP is −5.5 meV per GPa.", "The gap stays direct, so the least direct gap has nearly the same slope.", "The integral of the spin density's size, which is 0.72 μB per atom, changes by −0.12% when squeezed and by −0.03% when stretched, so d ln m/d ln V is 0.02.", "A slope of under 1 eV in the volume is within the method's error, so even its sign is unsure.", "The remaining notes are on the crystal's structure and ground state.", "In its magnetic order, a distortion shifts atoms by up to 0.05 Å, which is averaged out in the structure that is given.", "The crystal has moments on Ru, which has no U, and in our tests on such compounds the gap in r²SCAN+U was typically a third of HSE06's.", "The ground state leaves out spin–orbit coupling, which is strong on Ru, and can change or remove the moments, and with them the order and any gap."]}, "run_times": {"this_property": ["r²SCAN+U relaxation in a fixed cell, 5 runs (20 atoms, 196 k-points, spin-polarised): from 33 s (4 steps) to 41 s (6 steps) on 16 vCPUs (AMD EPYC), summing to 3.1 min.", "r²SCAN+U single point with band energies, 3 runs (20 atoms, 196 k-points, bands at 27 k-points, spin-polarised): 22 to 27 s each on 16 vCPUs (AMD EPYC), summing to 74 s.", "Together these used 70 vCPU-minutes."]}}